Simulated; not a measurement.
{"formula": "Nb2V3W", "space_group": "R-3m", "property": "electric field gradients and quadrupole couplings", "method": {"name": "r²SCAN", "program": "dft", "known_error": "In our tests on 74 crystals, 83 quadrupole couplings of various elements lay typically 10% from the measured ones, and within 25% four times in five, though small ones can be far off."}, "notes": ["The gradients are for atoms at rest. Vzz is the tensor's principal value of largest size. A coupling is the size of eQVzz/h, for the isotope's tabulated quadrupole moment Q (Stone, IAEA, INDC(NDS)-0833, 2021).", "Spin–orbit coupling is left out, which can move the gradients at and beside W. In our tests it moved some heavy elements' by next to nothing, and Bi's in Bi₂Se₃ by over half.", "We haven't compared a gradient at W with measurement, so the known error doesn't cover it."], "caution": "Some of these results are doubtful; see the notes after them.", "structure": {"cell": {"a": 5.097, "c": 12.538}, "sites": [["Nb", "6c", 0, 0, 0.3755], ["V", "9d", 0.5, 0, 0.5], ["W", "3a", 0, 0, 0]], "relaxed_in": "r²SCAN", "starting_structure": "a calculated one from the Alexandria database"}, "values": {"sites": {"Nb": {"Vzz_1e21_V_per_m2": 0.35, "asymmetry": 0.0, "Vzz_axis": "along c (towards a neighbouring Nb)", "isotope": "93Nb", "quadrupole_coupling_size_MHz": 2.73, "highest_NQR_line_MHz": 0.455}, "V": {"Vzz_1e21_V_per_m2": 1.05, "asymmetry": 0.66, "isotope": "51V", "quadrupole_coupling_size_MHz": 1.32, "highest_NQR_line_MHz": 0.27}, "W": {"Vzz_1e21_V_per_m2": 25.5, "asymmetry": 0.0}}}, "ground_state": {"method": "r²SCAN", "program": "dft", "energy_above_hull_meV_per_atom": 0, "magnetic_order": "none"}, "notes_on_the_results": {"notes": ["By Löwdin's projections, Nb's d orbitals hold 4.27 electrons, and dxy + dx²−y² − (dxz + dyz)/2 − dz² is −0.02, with z along the axis of Vzz. These counts move charge from anions to cations, so they compare only between sites with like neighbours, and to about 0.03 electron. A positive imbalance makes Vzz more positive, but uneven p orbitals, which aren't counted, often outweigh it.", "At V and W, a coarser mesh of k-points may change the gradient by up to a quarter, or by 0.04 × 10²¹ V/m² where it is small."]}, "run_times": {"this_property": ["r²SCAN single point with electric field gradients (6 atoms, 16×16×16 k-mesh): 11 s on 16 vCPUs (AMD EPYC).", "r²SCAN single point with electric field gradients (6 atoms, 2,000 k-points): 17 s on 4 vCPUs (AMD EPYC).", "r²SCAN single point (6 atoms, 1,024 k-points): 13 s on 4 vCPUs (AMD EPYC).", "Together these used 4.9 vCPU-minutes."]}}